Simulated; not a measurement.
{"formula": "TiCo", "space_group": "Pm-3m", "property": "relaxed structure and ground state", "method": {"name": "vdW-DF2", "program": "VASP 6.6.1", "in_general": "The crystal is relaxed with density functional theory in VASP, a plane-wave PAW code, using vdW-DF2, a nonlocal van der Waals functional, with spin. DFT starts from a learned potential's guess (PET-MAD or PET-OMat) where that lies near the starting structure, and from the starting structure too where the guess goes far. A few collinear magnetic orders are tried wherever a moment survives, and the relaxation keeps the starting symmetry unless such an order lowers it. All this is at 0 K, for perfectly ordered crystals, without zero-point energy, spin–orbit coupling or a Hubbard U. VASP gives the energies, forces and stresses, and our own optimiser moves the atoms and the cell, with the stress corrected for the finite cutoff.", "caveats": ["This functional's exchange is a GGA's, which makes a magnetic insulator's gap far too narrow, or closes it. In our test rev-vdW-DF2 gave NiCl₂ 1.0 eV, where HSE06 gave 4.2."]}, "notes": ["This functional's exchange is a GGA's, which makes a magnetic insulator's gap far too narrow, or closes it. In our test rev-vdW-DF2 gave NiCl₂ 1.0 eV, where HSE06 gave 4.2."], "structure": {"cell": {"a": 3.038}, "sites": [["Ti", "1a", 0, 0, 0], ["Co", "1b", 0.5, 0.5, 0.5]], "relaxed_in": "vdW-DF2", "starting_structure": "a calculated one from the Materials Project", "before_relaxation": {"space_group": "Pm-3m", "cell": {"a": 2.986}, "sites": [["Ti", "1a", 0, 0, 0], ["Co", "1b", 0.5, 0.5, 0.5]]}}, "values": {"volume_Å3_per_atom": 14.02, "density_g_per_cm3": 6.33, "formation_energy_eV_per_atom": -0.43, "band_gap_eV": 0.0, "magnetic_order": "ferromagnetic", "net_spin_moment_μB_per_formula_unit": 0.89, "largest_atomic_spin_moment_μB": 1.01}, "notes_on_the_results": {"notes": ["Relaxed TiCo: space group Pm-3m, 2 atoms in the primitive cell, 14.02 Å³ per atom, 6.33 g/cm³", "Neighbours: Ti has 8 Co at 2.63 Å and 6 Ti at 3.04 Å. Co has 8 Ti at 2.63 Å and 6 Co at 3.04 Å.", "Formation energy: −0.430 eV per atom, from hcp Ti (space group P6_3/mmc) and ferromagnetic hcp Co (space group P6_3/mmc).", "Magnetism: ferromagnetic, with a net moment of 0.89 μB per formula unit (μ₀M = 0.369 T). The moments within atomic spheres, whose radii are about 0.4 of each atom's shortest bond and so grow with it, are Ti −0.03, Co 1.01 μB.", "This is the lowest state found from five collinear starts. On the structure relaxed from parallel spins, rougher runs with fewer k-points give the states these energies in meV per Co, by the share of Co–Co pairs that are opposed: parallel, −54; 1/3 at 3.02 Å, −23; all at 3.02 Å (0.7 μB on Co), −20; 2/3 at 3.02 Å (0.7 μB on Co), −19.2; no moments, 0. With each relaxed and with the full k-points, the best other state lies 32 meV per Co higher.", "Band gap (vdW-DF2): none, so it is a metal. The density of states at the Fermi level, averaged over about 0.1 eV, is 0.86 per eV per atom. Its spin polarisation is 65%, in favour of the majority spin."]}, "run_times": {"this_calculation": ["VASP, vdW-DF2 single point, 16 runs (light settings): from 15 s (2 atoms, 256 k-points, spin-polarised) to 4.0 min (8 atoms, 512 k-points, spin-polarised) on 16 vCPUs, summing to 18 min.", "The learned potential PET-OMat, finite-difference Hessian to precondition DFT's relaxation, 18 runs: from 6 s (2 atoms) to 12 s (4 atoms) on 4 vCPUs (AMD EPYC), summing to 2.6 min.", "VASP, vdW-DF2 relaxation, 20 runs: from 60 s (2 atoms, 13×13×13 k-mesh, 3 steps) to 38 min (4 atoms, 1,960 k-points, spin-polarised, 4 steps) on 16 vCPUs, summing to 2.9 h.", "VASP, vdW-DF2 single point with band energies (2 atoms, 4,000 k-points, bands at 140 k-points, spin-polarised): 73 s on 16 vCPUs (AMD EPYC).", "Together these used 51 vCPU-hours."]}}